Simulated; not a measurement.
{"formula": "Ag2InGaS4", "space_group": "I-4", "property": "self-trapping of a carrier as a small polaron", "of": {"carrier": "electron"}, "method": {"name": "r²SCAN supercell at one k-point, searched from several distortions in PBEsol, with the carrier's self-interaction avoided by taking its energy from an orbital of the distorted, neutral cell and its forces from a run with a twentieth of it, and corrected for the cell's size", "program": "VASP 6.6.1, with our DFT code for the permittivities, and pydefect 0.10.1 for the correction", "known_error": "In 34 cases in oxides and halides, of which only three were free holes, it agreed with measurement on whether a carrier traps itself."}, "notes": ["A starting distortion around a single atom was calculated for In, and for no other element.", "Only a few of the crystal's bonds and sites were distorted, so a trap elsewhere isn't ruled out.", "The remaining notes are on the crystal's structure and ground state.", "r²SCAN puts Cu's and Ag's filled d levels too high, so such a compound's gap is typically 0.6 to 1.1 eV too narrow, and can close."], "structure": {"cell": {"a": 5.823, "c": 10.873}, "sites": [["Ag", "2a", 0, 0, 0], ["Ag", "2c", 0, 0.5, 0.25], ["In", "2b", 0, 0, 0.5], ["Ga", "2d", 0, 0.5, 0.75], ["S", "8g", 0.2244, 0.2653, 0.6316]], "relaxed_in": "r²SCAN", "starting_structure": "a calculated one from the Materials Project"}, "values": {"trapping_energy_eV": 0.0}, "ground_state": {"method": "r²SCAN", "program": "our DFT code", "energy_above_hull_meV_per_atom": 0, "magnetic_order": "none"}, "notes_on_the_results": {"notes": ["The supercell has 48 atoms, and its images lie 10.7 Å apart. In that cell, at one mean-value k-point, away from Γ, VASP relaxed one starting distortion with PBEsol, in which it never bound the electron, and then that one with r²SCAN. In r²SCAN, at that k-point, the undistorted cell's lowest empty orbital is 53% on S, 19% on In, 16% on Ag and 12% on Ga, counting only what lies within spheres about the atoms, which would miss much of it if it is s-like.", "No self-trapped electron was found. Held on a single In (one with 4 S neighbours), it costs 0.92 eV more than a free electron at the conduction-band bottom, and is on the verge of spreading out. So the trapping energy is given as 0. A large polaron, wider than the cell, isn't ruled out."]}, "run_times": {"this_property": ["Our DFT code, r²SCAN single point (8 atoms, 4×4×4 k-mesh): 6 s on 4 vCPUs (AMD EPYC).", "Our DFT code, r²SCAN DFPT Γ-point phonons, permittivity and Born charges with their ground state (8 atoms, 128 k-points, 9×9×9 k-mesh for the density and further k-points of its own for the field's response): 80 s on 16 vCPUs (AMD EPYC).", "pydefect, finite-size charge corrections: 2 s on 4 vCPUs (AMD EPYC)."]}}